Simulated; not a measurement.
{"formula": "CsSCN", "space_group": "Pnma", "property": "relaxed structure and ground state", "method": {"name": "PBEsol", "program": "dft", "in_general": "The crystal is relaxed with density functional theory in a plane-wave PAW code, using PBEsol, a GGA functional, with spin. DFT starts from a learned potential's guess (PET-MAD or PET-OMat) where that lies near the starting structure, and from the starting structure too where the guess goes far. A few collinear magnetic orders are tried wherever a moment survives, and the relaxation keeps the starting symmetry unless such an order lowers it. All this is at 0 K, for perfectly ordered crystals, without zero-point energy, spin–orbit coupling, a Hubbard U or long-range dispersion forces."}, "values": {"volume_Å3_per_atom": 25.64, "density_g_per_cm3": 3.09, "formation_energy_eV_per_atom": -0.44, "band_gap_eV": 4.2, "least_direct_gap_eV": 4.2, "magnetic_order": "none"}, "structure": {"cell": {"a": 7.95, "b": 6.247, "c": 8.262}, "sites": [["Cs", "4c", 0.1784, 0.25, 0.1063], ["C", "4c", 0.1749, 0.25, 0.5606], ["N", "4c", 0.2904, 0.25, 0.4694], ["S", "4c", 0.0193, 0.25, 0.6898]], "relaxed_in": "PBEsol", "starting_structure": "a calculated one from the Materials Project", "before_relaxation": {"space_group": "Pnma", "cell": {"a": 8.129, "b": 6.44, "c": 8.51}, "sites": [["Cs", "4c", 0.1805, 0.25, 0.1048], ["C", "4c", 0.1735, 0.25, 0.5589], ["N", "4c", 0.285, 0.25, 0.4678], ["S", "4c", 0.0241, 0.25, 0.6874]]}}, "notes_on_the_results": {"notes": ["Relaxed CsSCN: space group Pnma, 16 atoms in the primitive cell, 25.64 Å³ per atom, 3.09 g/cm³", "Neighbours: Cs has 4 N (1 at 3.13, 1 at 3.15 and 2 at 3.33 Å), 3 C (2 at 3.36 and 1 at 3.75 Å) and 4 S (1 at 3.65, 1 at 3.67 and 2 at 3.88 Å) [2 more S at 4.00 Å]. C has 1 N at 1.19 Å, 1 S at 1.63 Å (N–C–S 179°) and 2 Cs at 3.36 Å. N has 1 C at 1.19 Å and 4 Cs (1 at 3.13, 1 at 3.15 and 2 at 3.33 Å). S has 1 C at 1.63 Å and 4 Cs (1 at 3.65, 1 at 3.67 and 2 at 3.88 Å).", "Formation energy: −0.440 eV per atom, from bcc Cs (space group Im-3m), graphite (space group P6_3/mmc), N₂ molecules and orthorhombic S₈ (space group Fddd).", "Magnetism: no moments survive from a start with parallel spins.", "Band gap (PBEsol): 4.20 eV, direct, at a point near k = (0, 0.25, 0.5). The valence bands are as high at the zone-boundary point k = (0, 0, 0.5), to within 0.01 eV. Here k is in the reciprocal axes of the conventional cell."]}, "run_times": {"this_calculation": ["PBEsol single point, 2 runs (16 atoms): 9 s (24 k-points, spin-polarised) and 13 s (96 k-points) on 4 vCPUs (Intel Xeon).", "PBEsol relaxation (16 atoms, 24 k-points, 7 steps): 15 s on 4 vCPUs (Intel Xeon).", "PBEsol single point with band energies, 2 runs (16 atoms, 24 k-points): 5 s (bands at 8 k-points) and 9 s (bands at 36 k-points) on 4 vCPUs (Intel Xeon).", "Together these used 3.4 vCPU-minutes."]}}